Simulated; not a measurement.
{"formula": "VIr", "space_group": "Cmmm", "property": "surface energy and work function", "of": {"face": "(1 0 0)", "termination": "half a plane of Ir, with V at 1.17 Å beneath it as cut"}, "method": {"name": "r²SCAN on a slab", "program": "dft", "known_error": "In our r²SCAN tests on four faces of Fe and Ni, work functions were 0.25 to 1.0 eV too low, and Fe's mean surface energy matched measurement; other magnets' are untested."}, "notes": ["The slab was started in the crystal's magnetic order, and no other was tried at the face.", "The surface stress is rough: in our test on one face of a metal, it went from 0.8 to 1.9 N/m with the mesh and the thickness.", "The cut leaves half of one plane on each side, and a face that ends in a whole plane can have very different values.", "The cut breaks 42.3 V–Ir (2.64 to 2.65 Å), 15.9 Ir–Ir (2.91 to 2.92 Å) and 5.3 V–V (2.34 Å) bonds per nm², for the two new faces together.", "The slab is bare and stoichiometric. A learned potential (PET-OMat) chose its cut and starting positions, from which r²SCAN relaxed it. A reconstruction may have been missed, and no other thickness was tried.", "The values leave out spin–orbit coupling."], "caution": "The crystal's structure or ground state is in some doubt; see the notes after the results.", "structure": {"cell": {"a": 5.745, "b": 6.731, "c": 2.811}, "sites": [["V", "4g", 0.2034, 0, 0], ["Ir", "4j", 0, 0.2832, 0.5]], "relaxed_in": "r²SCAN", "starting_structure": "a measured one from the Crystallography Open Database", "slab": {"atoms": 32, "thickness_A": 11.5, "surface_cell": {"a": 2.81, "b": 13.46, "gamma": 90.0}}}, "values": {"surface_energy_J_per_m2": 2.98, "work_function_eV": 4.34, "tensile_surface_stress_averaged_over_directions_N_per_m": 2.5, "outer_atoms_move_out_from_slab_middle_A": {"Ir": -0.19}}, "ground_state": {"method": "r²SCAN", "program": "dft", "energy_above_hull_meV_per_atom": 0, "magnetic_order": "antiferromagnetic", "kind_of_order_is_decided_in_this_method": false}, "notes_on_the_results": {"notes": ["Another cut of this face gives 2.95 J/m², as the mean of its two sides.", "The remaining notes are on the crystal's structure and ground state.", "The magnetic order is undecided, since the lowest states are too close to rank with confidence. DFT often gives a metal weak moments that the real one lacks, so this one's may not be real."]}, "run_times": {"this_property": ["The learned potential PET-OMat, first guess at the structure, which DFT may not use (4 atoms): 9 s on 4 vCPUs (Intel Xeon).", "The learned potential PET-OMat, screening and relaxations of candidate slabs, 3 runs (at most 96 atoms): from 24 s (1 face) to 2.1 min (12 faces) on 16 vCPUs (AMD EPYC), summing to 3.4 min.", "r²SCAN relaxation in a fixed cell, 6 runs (spin-polarised, cell with vacuum): from 1.7 min (12 atoms, 117 k-points, 4 steps) to 9.3 min (32 atoms, 39 k-points, 5 steps) on 16 vCPUs (AMD EPYC), summing to 31 min.", "r²SCAN single point, 10 runs (spin-polarised): from 49 s (4 atoms, 4,000 k-points) to 27 min (32 atoms, 100 k-points, cell with vacuum) on 16 vCPUs, summing to 52 min.", "r²SCAN relaxation in a fixed cell, with its SCF unconverged (12 atoms, 117 k-points, spin-polarised, cell with vacuum): 3.8 min on 16 vCPUs (AMD EPYC).", "Together these used 24 vCPU-hours.", "These runs were for 6 cuts of its faces together."]}}